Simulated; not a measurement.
{"formula": "MgCd(CO3)2", "space_group": "R-3", "property": "band gap under pressure", "method": {"name": "r²SCAN, from cells of slightly less and more volume with the shape and atoms relaxed, at 0 K", "program": "dft", "known_error": "In our tests of r²SCAN on nine mostly stiff crystals without moments, the gap's dE/d ln V was on average 1.0 eV from the measured one and its dE/dP 7 meV per GPa, though a soft crystal's error per GPa can be many times that."}, "notes": ["The remaining notes are on the crystal's structure and ground state.", "The gap in r²SCAN is typically 20 to 30% too narrow, by our tests."], "values": {"gap_slope_with_pressure_meV_per_GPa": 60.4, "gap_slope_with_log_volume_eV": -6.44, "least_direct_gap_slope_with_log_volume_eV": -6.42, "hydrostatic_bulk_modulus_GPa": 107}, "structure": {"cell": {"a": 4.787, "c": 15.572}, "sites": [["Mg", "3a", 0, 0, 0], ["Cd", "3b", 0, 0, 0.5], ["C", "6c", 0, 0, 0.2553], ["O", "18f", 0.0285, 0.2815, 0.7452]], "relaxed_in": "r²SCAN", "starting_structure": "a calculated one from the Materials Project"}, "ground_state": {"method": "r²SCAN", "program": "dft", "energy_above_hull_meV_per_atom": 0, "band_gap_eV": 4.42, "magnetic_order": "none"}, "notes_on_the_results": {"notes": ["With 2% less and more volume (steps of 0.02 in ln V), and the shape and atoms relaxed, the pressure changes by +2.23 and −2.04 GPa, which is a bulk modulus of 107 GPa. Each 1% of volume changes a by 0.19% and c by 0.61%.", "The r²SCAN gap changes by +127 meV when squeezed and by −131 meV when stretched, so dE/d ln V is −6.44 eV and dE/dP is 60.4 meV per GPa.", "The least direct gap changes by +127 meV when squeezed and by −130 meV when stretched, so its dE/d ln V is −6.42 eV and its dE/dP is 60.2 meV per GPa."]}, "run_times": {"this_property": ["r²SCAN relaxation in a fixed cell, 5 runs (10 atoms, 432 k-points): from 4 s (1 step) to 27 s (4 steps) on 16 vCPUs (Intel Xeon), summing to 59 s.", "r²SCAN single point with band energies, 3 runs (10 atoms, bands at 51 k-points): from 9 s (100 k-points) to 9 s (98 k-points) on 4 vCPUs (Intel Xeon), summing to 27 s.", "Together these used 18 vCPU-minutes."]}}